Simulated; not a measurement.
{"formula": "YMg12", "space_group": "I4/mmm", "property": "orbital make-up of the electronic states", "method": {"name": "r²SCAN, with Löwdin's projections of the states", "program": "our DFT code", "known_error": "In our tests on 61 crystals, our DFT code and VASP agreed within 0.05 eV on a centre and 1 point on a share nine times in ten, but another choice of orbitals often changes a share by 10 to 60% of itself, and typically moves a centre by 0.1 eV, or by 0.3 for an early metal's d and 0.7 for a metal's p."}, "notes": ["Our DFT code projects the states on free atoms' orbitals, made orthogonal by Löwdin's method, and our own script averages over energy, so counts and shares are approximate.", "A shell's centre is the mean energy of the middle 80% of its filled states, over all its element's atoms, and its marks are the means around their 10% and 90% points. Its count includes its share of the bonds, so a formally empty shell has one too.", "Energies are from the Fermi level, and states are counted down to −17 eV. A shell may have gaps between its marks, so its centre is a mean and needn't be a level. Weight in a distant band can pull a mark far out, and the centre too.", "Densities of states are of both spins, and are converged to about 5%, except beside narrow peaks and in dips. Those at the Fermi level are averaged over about 0.1 eV, so beside a steep edge they take in its tail.", "The d shell of Y is wide enough to take in part of the neighbours' states, so its weight in the filled states and at the Fermi level can be too high."], "caution": "Some of these results are doubtful; see the notes after them.", "values": {"filled_shells": {"Y 4d": {"electrons_per_atom": 2.7, "centre_eV": -1.13, "lower_mark_eV": -3.3, "upper_mark_eV": -0.2}}, "states_at_the_fermi_level_per_eV_per_atom": 0.38, "mean_states_per_eV_per_atom_in_ranges_from_the_fermi_level": {"−1.5 to 0 eV": 0.47, "−0.3 to 0 eV": 0.38, "0 to 0.3 eV": 0.36, "0 to 1.5 eV": 0.47}, "shares_at_the_fermi_level_percent": {"Y 4d": 26, "the rest": 74}, "states_at_the_fermi_level_per_eV_per_atom_of_its_element": {"Y 4d": 1.26}}, "structure": {"cell": {"a": 10.218, "c": 5.869}, "sites": [["Y", "2a", 0, 0, 0], ["Mg", "8f", 0.25, 0.25, 0.25], ["Mg", "8i", 0.3511, 0, 0], ["Mg", "8j", 0.2892, 0.5, 0]], "relaxed_in": "r²SCAN", "starting_structure": "a calculated one from the Alexandria database"}, "ground_state": {"method": "r²SCAN", "program": "our DFT code", "energy_above_hull_meV_per_atom": 7, "magnetic_order": "none"}, "notes_on_the_results": {"notes": ["Within 1.5 eV of the Fermi level the density of states, per eV and atom and averaged over about 0.1 eV, is highest (0.74) at +1.40 eV. Within 1.5 eV of the Fermi level it is lowest (0.33) at +0.60 eV.", "The rest of the states lies in shells that aren't named, such as most elements' outer s, or in no orbital, as between the atoms. At the Fermi level it is so large that the named shells are a poor description. Most metals' empty p shells aren't projected on, so their neighbours' counts and shares take in part of that weight."]}, "run_times": {"this_property": ["Our DFT code, r²SCAN single point with density of states (13 atoms, 7×7×7 k-mesh, 13×13×13 k-mesh for the density of states): 23 s on 16 vCPUs (AMD EPYC)."]}}